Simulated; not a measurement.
{"material": "amorphous Zn₅₁In₄₀Sn₉ oxide", "family": "amorphous oxide semiconductors", "design": {"base": "Zn", "second": "In", "second_percent": 40, "third": "Sn", "third_percent": 9, "fourth": null, "fourth_percent": 0}, "nominal_atomic_percent": {"In": 17.47, "O": 56.33, "Sn": 3.93, "Zn": 22.27}, "method": "One cell of this glass, which learned potentials quenched from the melt and DFT then relaxed. One cell's values scatter about the glass's. Springs kept the hot anions from pairing. So fast a quench leaves more disorder than a real glass has, and the composition may really crystallise or unmix. VASP then calculated the cells in r²SCAN+rVV10 at one k-point, without spin. A cell counts as relaxed if no force is over 0.15 eV/Å. A learned potential proposes how the ions follow a strain or a field, and directions in which it slides are pinned. That can leave one cell's modulus a fifth too high. The moduli are Voigt's averages, an upper bound. Neighbours are counted within 1.32 times the cation's usual distance to its three nearest anions, and their means are over the cations. The mean bond length averages each kind of bond's median. The formation energy is from the elements' crystals and molecules, whose runs had their own cutoff and k-meshes, with no correction. The electrons' responses are plain r²SCAN's. ε∞ is from our DFT code, by perturbation theory on a 3×3×3 mesh, with the cells as VASP had relaxed them. The ions' part of κ is VASP's, with Born charges from a finite field at one k-point. The spectrum is VASP's, of independent electrons on a 3×3×3 mesh, with the empty bands raised by HSE06's shift. Tauc's line is fitted where α is 30,000 to 200,000 per cm, and no gap is given where it ends well below the cells' lowest transitions. The index is at 633 nm, from our DFT code's ε∞, with that spectrum's dispersion.", "check_against_measurements": {"summary": "Against measurements on dense films and bulk glasses of oxides and oxynitrides, this method's mean error, and its root-mean-square error in a change, were: density 1% low and 5% (45 cases); Young's modulus 18% low and 21% (29 cases); index 1% high and 3% (34 cases); dielectric constant κ 3% low and 37% (76 cases); Tauc gap 13% low and 23% (31 cases, and 1 with no value). Over amorphous materials of all sorts, they were 1% high and 2% for 50 bond lengths, and 1% high and 13% for 53 coordination numbers. No formation energy or thermal conductivity was compared. Those cases had ε∞ from VASP's finite field at one k-point, so the index and κ with our DFT code's ε∞ haven't been compared with measurements.", "properties": {"density": {"bar": "met", "least_change_taken_as_resolved": "12%"}, "Young's modulus": {"bar": "missed, with an error in a change of 21% (23% among films), against a bar of 11% and 64% for predicting no change", "least_change_taken_as_resolved": "26%"}, "refractive index": {"bar": "missed, with an error in a change of 4.1% among films, against a bar of 3.5% and 19% for predicting no change", "least_change_taken_as_resolved": "7%"}, "dielectric constant κ": {"bar": "missed, with an error in a change of 37% (45% among films), against a bar of 15% and 90% for predicting no change", "least_change_taken_as_resolved": "57%"}, "mean bond length": {"bar": "missed, with an error in a change of 2.7% among films, against a bar of 2% and 22% for predicting no change", "least_change_taken_as_resolved": "4%"}, "mean coordination number": {"bar": "missed, with an error in a change of 13% (15% among films), against a bar of 10% and 69% for predicting no change", "least_change_taken_as_resolved": "17%"}}}, "atoms_in_the_cell": {"In": 18, "O": 58, "Sn": 4, "Zn": 23}, "density_g_per_cm3": 6.413, "youngs_modulus_gpa": 113.055, "mean_coordination": 5.067, "mean_bond_length_angstrom": 2.084, "formation_energy_ev_per_atom": -1.703, "static_dielectric_constant": 15.854, "refractive_index": 2.184, "bulk_modulus_gpa": 121.875, "shear_modulus_gpa": 42.015, "electronic_dielectric_constant": 4.448, "hse06_gap_between_levels_at_gamma_ev": 2.089, "failures": [], "structure_from_the_learned_potential": {"cubic_cell_side_angstrom": 10.942, "positions_angstrom": {"In": [[4.126, 4.668, 6.255], [1.879, 1.512, 6.3], [6.958, 5.167, 5.613], [10.385, 3.84, 6.174], [7.212, 5.433, 0.842], [6.157, 9.962, 8.036], [4.479, 5.016, 2.593], [7.536, 3.933, 8.618], [10.174, 6.177, 9.446], [2.469, 10.13, 3.525], [1.729, 5.614, 0.627], [9.285, 9.355, 9.1], [1.989, 3.5, 9.117], [0.974, 9.461, 7.042], [4.977, 3.082, 10.6], [7.847, 2.0, 5.637], [4.628, 2.277, 4.18], [9.417, 7.149, 6.512]], "O": [[2.563, 5.781, 2.493], [5.086, 9.368, 6.383], [3.347, 8.232, 4.114], [5.807, 6.549, 2.157], [7.969, 5.845, 7.616], [2.29, 7.894, 7.077], [3.179, 3.187, 2.983], [3.738, 2.442, 6.068], [9.148, 0.591, 4.62], [1.397, 1.566, 10.565], [2.39, 9.636, 10.572], [0.662, 2.735, 4.837], [1.438, 10.731, 5.246], [3.028, 3.896, 0.122], [2.421, 5.386, 5.311], [4.738, 9.256, 1.35], [7.565, 10.36, 9.47], [0.084, 5.782, 4.063], [0.43, 4.498, 10.133], [6.631, 1.774, 3.963], [7.025, 0.836, 1.402], [6.37, 8.99, 3.965], [6.36, 0.752, 6.59], [8.891, 2.731, 7.367], [8.624, 3.974, 4.932], [8.583, 6.591, 1.962], [1.139, 8.686, 2.624], [10.747, 5.555, 7.27], [5.838, 3.775, 1.457], [6.014, 5.131, 9.889], [4.677, 10.404, 9.509], [5.312, 6.51, 6.19], [7.931, 8.879, 6.988], [8.745, 4.619, 10.298], [8.072, 6.798, 4.872], [5.366, 7.835, 9.074], [10.548, 7.964, 8.207], [0.735, 2.696, 7.639], [10.431, 8.712, 5.501], [0.696, 3.642, 1.71], [3.291, 6.851, 10.678], [6.077, 3.751, 6.998], [3.949, 1.32, 0.618], [8.585, 3.956, 1.954], [0.204, 7.005, 0.281], [4.339, 0.251, 3.562], [8.982, 9.231, 2.531], [10.313, 9.69, 10.941], [9.524, 1.8, 10.245], [8.514, 7.471, 10.068], [3.068, 5.052, 8.113], [2.112, 0.114, 7.922], [10.171, 10.734, 7.651], [3.741, 2.225, 8.918], [5.3, 4.337, 4.412], [6.511, 2.276, 9.452], [1.461, 0.742, 2.411], [9.804, 1.49, 1.932]], "Sn": [[2.279, 2.302, 1.397], [9.953, 3.354, 0.568], [2.945, 0.461, 9.707], [4.173, 8.653, 10.507]], "Zn": [[5.645, 10.567, 4.944], [7.237, 2.611, 2.327], [10.737, 0.511, 0.516], [9.135, 10.186, 6.022], [1.765, 6.994, 3.808], [7.02, 6.901, 8.965], [1.49, 4.333, 3.821], [9.338, 5.3, 3.328], [4.899, 8.129, 2.912], [1.027, 8.756, 0.628], [1.637, 6.133, 6.962], [7.645, 7.819, 3.129], [5.214, 0.148, 1.667], [7.612, 1.011, 10.48], [4.326, 6.016, 9.246], [5.209, 2.027, 7.564], [10.469, 8.837, 3.63], [9.375, 8.047, 0.893], [10.844, 1.426, 3.606], [6.556, 8.064, 5.745], [10.165, 1.584, 8.395], [3.851, 7.937, 6.021], [8.435, 0.137, 2.655]]}}, "structure_relaxed_by_dft": {"cubic_cell_side_angstrom": 10.879, "positions_angstrom": {"In": [[4.105, 4.633, 6.217], [1.876, 1.495, 6.238], [6.923, 5.146, 5.569], [10.35, 3.837, 6.106], [7.175, 5.42, 0.821], [6.123, 9.915, 7.992], [4.437, 4.996, 2.556], [7.51, 3.904, 8.562], [10.099, 6.129, 9.391], [2.452, 10.054, 3.475], [1.714, 5.594, 0.622], [9.231, 9.298, 9.037], [1.964, 3.474, 9.066], [0.97, 9.403, 7.002], [4.952, 3.066, 10.531], [7.807, 2.003, 5.61], [4.6, 2.269, 4.145], [9.392, 7.086, 6.455]], "O": [[2.53, 5.763, 2.493], [5.04, 9.348, 6.348], [3.318, 8.184, 4.13], [5.781, 6.526, 2.137], [7.945, 5.803, 7.553], [2.296, 7.854, 7.111], [3.148, 3.167, 2.968], [3.726, 2.43, 6.032], [9.089, 0.583, 4.596], [1.379, 1.577, 10.479], [2.367, 9.579, 10.491], [0.67, 2.704, 4.792], [1.397, 10.666, 5.178], [3.019, 3.891, 0.135], [2.408, 5.364, 5.283], [4.684, 9.197, 1.362], [7.515, 10.283, 9.435], [0.048, 5.722, 4.145], [0.416, 4.46, 10.081], [6.589, 1.722, 3.944], [6.973, 0.829, 1.391], [6.338, 8.965, 3.933], [6.357, 0.746, 6.562], [8.859, 2.731, 7.315], [8.569, 3.945, 4.885], [8.549, 6.554, 1.94], [1.139, 8.606, 2.599], [10.692, 5.51, 7.258], [5.798, 3.758, 1.446], [5.982, 5.098, 9.821], [4.668, 10.357, 9.471], [5.291, 6.476, 6.176], [7.891, 8.814, 6.962], [8.688, 4.584, 10.243], [8.031, 6.767, 4.827], [5.316, 7.795, 8.993], [10.503, 7.909, 8.166], [0.739, 2.681, 7.571], [10.392, 8.65, 5.473], [0.689, 3.637, 1.719], [3.275, 6.806, 10.619], [6.059, 3.717, 6.938], [3.92, 1.314, 0.611], [8.523, 3.945, 1.949], [0.182, 6.958, 0.274], [4.288, 0.256, 3.537], [8.925, 9.19, 2.517], [10.255, 9.639, 10.867], [9.465, 1.787, 10.184], [8.44, 7.423, 10.012], [3.05, 5.013, 8.063], [2.132, 0.104, 7.846], [10.126, 10.675, 7.602], [3.72, 2.223, 8.861], [5.275, 4.325, 4.367], [6.476, 2.253, 9.381], [1.427, 0.707, 2.346], [9.727, 1.498, 1.928]], "Sn": [[2.259, 2.291, 1.381], [9.89, 3.324, 0.578], [2.929, 0.461, 9.641], [4.149, 8.604, 10.447]], "Zn": [[5.632, 10.542, 4.906], [7.192, 2.596, 2.318], [10.697, 0.497, 0.553], [9.078, 10.12, 5.982], [1.751, 6.929, 3.86], [6.971, 6.872, 8.867], [1.476, 4.293, 3.773], [9.274, 5.273, 3.317], [4.853, 8.072, 2.927], [1.02, 8.694, 0.617], [1.636, 6.099, 6.956], [7.594, 7.775, 3.097], [5.177, 0.147, 1.663], [7.583, 1.005, 10.423], [4.304, 5.982, 9.174], [5.19, 2.005, 7.532], [10.414, 8.785, 3.602], [9.305, 8.027, 0.878], [10.778, 1.371, 3.599], [6.519, 8.035, 5.705], [10.121, 1.583, 8.348], [3.833, 7.894, 6.029], [8.35, 0.138, 2.66]]}}, "run_times": ["r²SCAN response to a field in our DFT code, 4 runs (101 to 103 atoms): 29 to 38 s each on one H100."]}